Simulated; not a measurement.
{"formula": "RaY2CoO5", "space_group": "Immm", "property": "band gap", "method": {"name": "HSE06, without phonons or spin–orbit coupling, but for the values that name the coupling", "program": "dft", "known_error": "In our tests on 44 magnetic insulators of 3d metals, HSE06 missed the measured gap, mostly an edge of absorption, by 0.7 eV on average, and was usually too wide."}, "notes": ["Whether the gap is direct is judged in the zone of the magnetic cell, which is twice as large as the crystal's primitive cell and folds its bands.", "Excitations within a partly filled d shell can absorb light far below this gap.", "That is with the moments along c, and is only an estimate, since a magnet's band edges may be other states in the two methods.", "The remaining notes are on the crystal's structure and ground state.", "Nearly all the compounds of Ra from which the hull is built are copies of like elements' compounds, so a missing competing phase is likelier than usual.", "r²SCAN+U can choose the wrong magnetic order, or give one to a crystal that really has none."], "structure": {"cell": {"a": 3.778, "b": 5.839, "c": 11.525}, "sites": [["Ra", "2a", 0, 0, 0], ["Y", "4j", 0.5, 0, 0.2959], ["Co", "2c", 0.5, 0.5, 0], ["O", "2d", 0.5, 0, 0.5], ["O", "8l", 0, 0.2384, 0.3477]], "relaxed_in": "r²SCAN+U (U = 2.3 eV on Co)", "starting_structure": "a guess, made by putting other elements into another crystal's structure, with its cell estimated from like compounds, by learned potentials and a fit to DFT's volumes"}, "values": {"band_gap_eV": 3.53, "gap_type": "direct", "least_direct_gap_eV": 3.53, "band_gap_with_spin_orbit_eV": 3.54, "sizes_of_the_largest_moments_within_atomic_spheres_μB": {"Co": 2.48}}, "ground_state": {"method": "r²SCAN+U", "program": "dft", "energy_above_hull_meV_per_atom": 0, "band_gap_eV": 2.76, "band_gap_with_spin_orbit_eV": 2.78, "magnetic_order": "antiferromagnetic"}, "notes_on_the_results": {"notes": ["The gap with spin–orbit coupling is HSE06's, plus the 0.01 eV that the coupling adds to the gap in r²SCAN+U on this structure."]}, "run_times": {"this_property": ["HSE06 single point with band energies (18 atoms, 30 k-points, bands at 6 k-points, spin-polarised): 22 s on 32 vCPUs (AMD EPYC)."]}}